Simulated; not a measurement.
{"formula": "Nb3Cu3C", "space_group": "Fd-3m", "property": "plasma frequency and Fermi velocity", "method": {"name": "r²SCAN", "program": "The DFT code and BoltzTraP2 26.3.1", "known_error": "In our tests on 28 metals, its plasma frequencies missed the measured ones by 13% in the median and were mostly too high, most of all in the magnets Fe and FeSn, at 1.7 and 2.6 times the measured."}, "notes": ["BoltzTraP2 interpolated the bands from 29 irreducible k-points. The sums over the Fermi surface are at 300 K, without spin–orbit coupling. The plasma frequency is Drude's, unscreened. All electrons are taken to have one mean free path λ, which isn't calculated. Correlations that make electrons heavier are left out."], "structure": {"origin_choice": 2, "cell": {"a": 11.521}, "sites": [["Nb", "48f", 0.4409, 0.125, 0.125], ["Cu", "16c", 0, 0, 0], ["Cu", "32e", 0.2054, 0.2054, 0.2054], ["C", "16d", 0.5, 0.5, 0.5]], "relaxed_in": "r²SCAN", "starting_structure": "a calculated one from the Alexandria database"}, "values": {"plasma_frequency_eV": 3.27, "rms_fermi_velocity_1e5_m_per_s": 3.48, "resistivity_times_mean_free_path_1e-16_ohm_m2": 16.3}, "ground_state": {"method": "r²SCAN", "program": "dft", "energy_above_hull_meV_per_atom": 41, "magnetic_order": "none"}, "notes_on_the_results": {"notes": ["On their own k-mesh, these sums have 0.46 states per eV and atom at the Fermi level."]}, "run_times": {"this_property": ["r²SCAN single point with band energies, 3 runs (28 atoms, 5×5×5 k-mesh): from 15 s (bands at 16 k-points) to 48 s (bands at 320 k-points) on 16 vCPUs, summing to 79 s.", "BoltzTraP2, band interpolation and Boltzmann transport, 2 runs (28 atoms, 12 bands): 4 s (16 irreducible k-points) and 4 s (29 irreducible k-points) on 4 vCPUs (AMD EPYC).", "Together these used 22 vCPU-minutes."]}}